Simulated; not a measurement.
{"formula": "Ta2Co3Si", "space_group": "P6_3/mmc", "property": "magnetic moments under pressure", "method": {"name": "r²SCAN, from cells of slightly less and more volume with the shape and atoms relaxed, at 0 K", "program": "dft", "known_error": "In our tests of r²SCAN on three strongly magnetic metals, the net moment's fall with pressure was within 12% of the measured one in two of them, but three times too small in YFe₂, and in 29 crystals whose d ln m/d ln V was 1 or more, another meta-GGA found no magnetic order in half, and typically differed by a factor of two in the rest."}, "notes": ["The values leave out spin–orbit coupling.", "The remaining notes are on the crystal's structure and ground state.", "r²SCAN puts the magnetic metals Cr, Fe and Co too low in energy beside many of their compounds, so one that has been made can seem unstable, most of all where that element is among its competing phases."], "caution": "The crystal's structure or ground state is in some doubt; see the notes after the results.", "structure": {"cell": {"a": 4.806, "c": 7.494}, "sites": [["Ta", "4f", "1/3", "2/3", 0.0599], ["Co", "6h", 0.8308, 0.6616, 0.25], ["Si", "2a", 0, 0, 0]], "relaxed_in": "r²SCAN", "starting_structure": "a calculated one from the Materials Project"}, "values": {"log_moment_slope_with_log_volume": 18.9, "hydrostatic_bulk_modulus_GPa": 263}, "ground_state": {"method": "r²SCAN", "program": "dft", "energy_above_hull_meV_per_atom": 14, "magnetic_order": "ferromagnetic", "kind_of_order_is_decided_in_this_method": false}, "notes_on_the_results": {"notes": ["With 2% less and more volume (steps of 0.02 in ln V), and the shape and atoms relaxed, in the same magnetic order, the pressure changes by +5.50 and −5.03 GPa, which is a bulk modulus of 263 GPa. Each 1% of volume changes a by 0.35% and c by 0.29%.", "The integral of the spin density's size, which is 0.07 μB per atom, changes by −39.04% when squeezed and by +36.41% when stretched, so d ln m/d ln V is 18.86. The net moment changes by −0.153 and +0.139 μB per formula unit.", "The remaining notes are on the crystal's structure and ground state.", "The magnetic order is undecided, since the lowest states are too close to rank with confidence. DFT often gives a metal weak moments that the real one lacks, so this one's may not be real."]}, "run_times": {"this_property": ["r²SCAN relaxation in a fixed cell, 5 runs (12 atoms, 700 k-points, spin-polarised): from 18 s to 27 s (both of those: 3 steps) on 16 vCPUs (AMD EPYC), summing to 1.8 min."]}}